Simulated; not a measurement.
{"formula": "Ti2GaN", "space_group": "P6_3/mmc", "property": "orbital make-up of the electronic states", "method": {"name": "r²SCAN, with Löwdin's projections of the states", "program": "our DFT code", "known_error": "In our tests on 61 crystals, our DFT code and VASP agreed within 0.05 eV on a centre and 1 point on a share nine times in ten, but another choice of orbitals often changes a share by 10 to 60% of itself, and typically moves a centre by 0.1 eV, or by 0.3 for an early metal's d and 0.7 for a metal's p."}, "notes": ["Our DFT code projects the states on free atoms' orbitals, made orthogonal by Löwdin's method, and our own script averages over energy, so counts and shares are approximate.", "A shell's centre is the mean energy of the middle 80% of its filled states, over all its element's atoms, and its marks are the means around their 10% and 90% points. Its count includes its share of the bonds, so a formally empty shell has one too.", "What a shell has below the lowest energy that is counted, as in the 2s bands of N, O and F, is left out, so its count can be short.", "Energies are from the Fermi level, and states are counted down to −12 eV, or −17 for Ga 4s. A shell may have gaps between its marks, so its centre is a mean and needn't be a level. Weight in a distant band can pull a mark far out, and the centre too.", "Densities of states are of both spins, and are converged to about 5%, except beside narrow peaks and in dips. Those at the Fermi level are averaged over about 0.1 eV, so beside a steep edge they take in its tail.", "The rest of the states lies in shells that aren't named, such as most elements' outer s, or in no orbital, as between the atoms. Most metals' empty p shells aren't projected on, so their neighbours' counts and shares take in part of that weight."], "structure": {"cell": {"a": 2.997, "c": 13.263}, "sites": [["Ti", "4f", "1/3", "2/3", 0.5869], ["Ga", "2c", "1/3", "2/3", 0.25], ["N", "2a", 0, 0, 0]], "relaxed_in": "r²SCAN", "starting_structure": "a calculated one from the Materials Project"}, "values": {"filled_shells": {"Ti 3d": {"electrons_per_atom": 2.7, "centre_eV": -2.64, "lower_mark_eV": -6.1, "upper_mark_eV": -0.4}, "Ga 4s": {"electrons_per_atom": 1.2, "centre_eV": -6.38, "lower_mark_eV": -9.3, "upper_mark_eV": -3.0}, "Ga 4p": {"electrons_per_atom": 2.3, "centre_eV": -3.04, "lower_mark_eV": -7.5, "upper_mark_eV": -1.2}, "N 2p": {"electrons_per_atom": 4.1, "centre_eV": -5.66, "lower_mark_eV": -6.8, "upper_mark_eV": -4.7}}, "states_at_the_fermi_level_per_eV_per_atom": 0.41, "mean_states_per_eV_per_atom_in_ranges_from_the_fermi_level": {"−1.5 to 0 eV": 0.42, "−0.3 to 0 eV": 0.38, "0 to 0.3 eV": 0.43, "0 to 1.5 eV": 0.64}, "shares_at_the_fermi_level_percent": {"Ti 3d": 86, "Ga 4p": 8, "N 2p": 2, "the rest": 3}, "states_at_the_fermi_level_per_eV_per_atom_of_its_element": {"Ti 3d": 0.7, "Ga 4s": 0.007, "Ga 4p": 0.14, "N 2p": 0.033}}, "ground_state": {"method": "r²SCAN", "program": "our DFT code", "energy_above_hull_meV_per_atom": 0, "magnetic_order": "none"}, "notes_on_the_results": {"notes": ["Within 1.5 eV of the Fermi level the density of states, per eV and atom and averaged over about 0.1 eV, is highest (0.99) at +1.25 eV. Within 1.5 eV of the Fermi level it is lowest (0.29) at −0.65 eV."]}, "run_times": {"this_property": ["Our DFT code, r²SCAN single point with density of states (8 atoms, 588 k-points, 3,125-point k-mesh for the density of states): 59 s on 4 vCPUs (Intel Xeon)."]}}